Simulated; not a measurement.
{"formula": "La5V2O12", "space_group": "C2", "property": "orbital make-up of the electronic states", "method": {"name": "r²SCAN+U (U = 1 eV on V), with Löwdin's projections of the states", "program": "our DFT code", "known_error": "In our tests on eleven compounds of Cr to Ni, VASP's U, which acts on other orbitals than our DFT code's, gave the d states 1 to 9 points more of the valence edge, in one made the lowest empty state another band's, and moved the d states' centre up by up to 0.4 eV and the anion's p down by up to 0.6 in the five where those were compared, while another choice of orbitals often changes a share by 10 to 60% of itself."}, "notes": ["Our DFT code projects the states on free atoms' orbitals, made orthogonal by Löwdin's method, and our own script averages over energy, so counts and shares are approximate.", "A shell's centre is the mean energy of the middle 80% of its filled states, over all its element's atoms, and its marks are the means around their 10% and 90% points. Its count includes its share of the bonds, so a formally empty shell has one too.", "What a shell has below the lowest energy that is counted, as in the 2s bands of N, O and F, is left out, so its count can be short.", "Energies are from the valence-band top, and states are counted down to −12 eV. A shell may have gaps between its marks, so its centre is a mean and needn't be a level. Weight in a distant band can pull a mark far out, and the centre too.", "The U lowers the filled states of the shell that it acts on and raises the empty ones, so these figures depend on its size.", "The shares of the highest filled and the lowest empty state are means over any states that are degenerate with them. Those within 0.3 eV can differ, since a flatter band nearby can outweigh that state.", "The rest of the states lies in shells that aren't named, such as most elements' outer s, or in no orbital, as between the atoms. Most metals' empty p shells aren't projected on, so their neighbours' counts and shares take in part of that weight.", "The d shell of La is wide enough to take in part of the neighbours' states, so its weight in the filled states can be too high.", "The f shell of La is empty in the free atom, so its count is mixed in from other states, and its weight in the filled states depends much on the projection.", "r²SCAN puts the empty f levels of La too low, so their share of the lowest empty states can be too high.", "The remaining notes are on the crystal's structure and ground state.", "r²SCAN+U can choose the wrong magnetic order, or give one to a crystal that really has none.", "A U can give moments to a compound with one d electron that really has none, as it does the metal SrVO₃, and VO₂, whose ions really pair.", "With a U, an order of the d orbitals can distort a crystal far more than it really does."], "caution": "The crystal's structure or ground state is in some doubt; see the notes after the results.", "values": {"filled_shells": {"La 5d": {"electrons_per_atom": 1.1, "centre_eV": -3.15, "lower_mark_eV": -4.8, "upper_mark_eV": -1.9}, "La 4f": {"electrons_per_atom": 0.2, "centre_eV": -2.21, "lower_mark_eV": -3.9, "upper_mark_eV": -1.5}, "V 3d": {"electrons_per_atom": 2.9, "centre_eV": -4.14, "lower_mark_eV": -5.3, "upper_mark_eV": -0.8}, "O 2p": {"electrons_per_atom": 4.8, "centre_eV": -2.93, "lower_mark_eV": -4.9, "upper_mark_eV": -1.6}}, "shares_within_0.3_eV_of_the_valence_band_top_percent": {"V 3d": 70, "O 2p": 26, "La 5d": 1, "La 4f": 1, "the rest": 2}, "shares_within_0.3_eV_of_the_conduction_band_bottom_percent": {"V 3d": 71, "O 2p": 21, "La 5d": 4, "La 4f": 1, "the rest": 3}, "shares_of_the_highest_filled_state_percent": {"V 3d": 66, "O 2p": 30, "La 5d": 1, "La 4f": 1, "the rest": 2}, "shares_of_the_lowest_empty_state_percent": {"V 3d": 72, "O 2p": 19, "La 5d": 4, "La 4f": 3, "the rest": 2}, "other_spins_edge_below_the_valence_band_top_eV": 1.26, "other_spins_edge_above_the_conduction_band_bottom_eV": 0.07, "top_and_bottom_have_opposite_spins": false}, "structure": {"cell": {"a": 12.693, "b": 6.089, "c": 7.764, "beta": 107.44}, "sites": [["La", "2a", 0, 0, 0], ["La", "4c", 0.1879, 0.4974, 0.8554], ["La", "4c", 0.1917, 0.4995, 0.3353], ["V", "2b", 0, 0.2006, 0.5], ["V", "2b", 0, 0.7274, 0.5], ["O", "4c", 0.0013, 0.5022, 0.3333], ["O", "4c", 0.0015, 0.0182, 0.672], ["O", "4c", 0.1501, 0.2599, 0.5726], ["O", "4c", 0.1507, 0.7478, 0.573], ["O", "4c", 0.1552, 0.7502, 0.0808], ["O", "4c", 0.1557, 0.2483, 0.0816]], "relaxed_in": "r²SCAN+U (U = 1 eV on V)", "starting_structure": "a calculated one from the Alexandria database"}, "ground_state": {"method": "r²SCAN+U", "program": "our DFT code", "energy_above_hull_meV_per_atom": 26, "magnetic_order": "ferromagnetic", "kind_of_order_is_decided_in_this_method": false}, "notes_on_the_results": {"notes": ["The remaining notes are on the crystal's structure and ground state.", "The crystal's relaxation began in space group C2/m with 19 atoms in the primitive cell, and didn't keep that symmetry.", "The magnetic order is undecided, since the lowest states are too close to rank with confidence.", "The gap depends on the order: in r²SCAN+U and on the same k-points, another state, with opposed spins and no net moment, has a gap that is 0.06 eV wider.", "The electrons with a U may settle in several states, and this is the lowest that a search found in this cell."]}, "run_times": {"this_property": ["Our DFT code, r²SCAN+U single point with density of states (19 atoms, 100 k-points, 800-point k-mesh for the density of states, spin-polarised): 3.1 min on 16 vCPUs (AMD EPYC)."]}}